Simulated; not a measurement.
{"formula": "Ti10Ga3As3", "space_group": "P-62m", "property": "optical response and colour of a metal", "method": {"name": "r²SCAN", "program": "dft", "known_error": "In our tests on 21 metals, its reflectance near 633 nm missed the measured one by 4 percentage points in the median, but by 19 to 28 in copper, TiN and AuAl₂, and in an earlier test by 38 in VN."}, "notes": ["The spectrum is that of independent particles, without local fields or spin–orbit coupling. The free electrons' damping isn't calculated, but taken as 0.1 eV. The transitions between bands are smeared by 0.1 eV, and their lifetimes, which would smooth peaks and dips, are left out.", "A reflectance is a flat surface's at normal incidence, and the colour is that of its mirror reflection in daylight. They and ε are means over polarisations. The film is free-standing and has that mean ε, and the sunlight is AM1.5G. The sphere is far smaller than the wavelength, and a value for a range is a mean over photon energy.", "The lowest plasmon is taken as the first energy at which ε₁ rises through zero with an ε₂ under 2, or under 5 if that zero is sharp. The strongest peak of energy loss can lie far higher. Over 8 eV ε₁ often grazes zero, so the plasmon can be many eV wide, and another zero could have counted. Its energy hasn't been tested against measurement."], "structure": {"cell": {"a": 7.546, "c": 5.187}, "sites": [["Ti", "3f", 0.2508, 0, 0], ["Ti", "3g", 0.7501, 0, 0.5], ["Ti", "4h", "1/3", "2/3", 0.2499], ["Ga", "3f", 0.6112, 0, 0], ["As", "3g", 0.3894, 0, 0.5]], "relaxed_in": "r²SCAN", "starting_structure": "a calculated one, made by putting other elements into a structure from the Materials Project or the Crystallography Open Database and relaxing it with the learned potential PET-OMat"}, "values": {"unscreened_plasma_energy_of_free_electrons_eV": 2.25, "least_unscreened_plasma_energy_over_polarisations_eV": 1.9, "polarisation_of_plasmon_and_onset": "along c", "lowest_plasmon_eV": 18.26, "interband_onset_eV": null, "reflectance_percent": {"450 nm": 44, "550 nm": 56, "633 nm": 54, "650 nm": 54}, "permittivity_at_633_nm": {"ε1": 2.0, "ε2": 23}, "interband_ε2": {"0.5 eV": 47, "0.75 eV": 35, "1 eV": 31, "1.25 eV": 31, "1.5 eV": 31, "2 eV": 23, "3 eV": 11, "5 eV": 11}, "colour_CIELAB": {"L*": 79, "a*": -3, "b*": 10, "C*": 11}, "sunlight_absorbed_by_an_opaque_piece_percent": 45, "daylight_through_a_10_nm_film_percent": 23, "width_of_hyperbolic_range_eV": 0.0, "absorption_of_a_small_sphere_in_water_um2_per_um3": {"400 to 700 nm": 17, "700 to 1350 nm": 4.4}, "mean_interband_ε2_from_800_to_2500_nm": 34}, "ground_state": {"method": "r²SCAN", "program": "dft", "energy_above_hull_meV_per_atom": 2, "magnetic_order": "none"}, "notes_on_the_results": {"notes": ["The free electrons' plasma energy is 2.25 eV (1.9 across c and 2.8 along c). The plasmon is given for light polarised along c, where the crystal conducts best. That polarisation's ε₁ first rises through zero at 0.86 eV, but with an ε₂ of 31 that is too damped to count as a plasmon. The lowest zero that is sharp, or has little loss, is the plasmon at 18.26 eV.", "For light polarised along c, the ε₂ of the transitions between bands is already over 1 at 0.3 eV, the lowest energy that is looked at, so no onset is given. A clear window, in which it stays under 1 just above the plasmon, is looked for only where the plasmon lies under 5 eV.", "The absorption of a small sphere of it in water has no strong, clear peak between 0.5 and 5 eV, but rises to 39 μm² per μm³ by 5 eV. The sphere's plasmon needs ε₁ near −3.5 and a small ε₂.", "From 3.41 eV to 4.40 eV, ε₁ is negative for one polarisation and positive for another, and that is the widest of several such stretches. But to count as hyperbolic it has to be larger in size than ε₂ in both, and no such range is 0.05 eV wide. Within that stretch it comes nearest at 4.16 eV, where ε is 3.3 + 11i across c and −2.2 + 9.6i along c."]}, "run_times": {"this_property": ["r²SCAN single point with independent-particle optics (16 atoms, 324 k-points, 231 bands, k·p interpolation between the k-points): 3.2 min on 4 vCPUs (AMD EPYC)."]}}